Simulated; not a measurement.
{"material": "HfO2: its faces' surface energies, its particles' shapes, and the sizes at which its phases cross", "method": "Worked out from our plane-wave PAW calculations of free films in VASP 6.6.1, whose r²SCAN+rVV10 structures were searched with the learned potential PET-MAD. The other functionals are single points on those. One-shot HSE06 is HSE06's energy and levels on r²SCAN+rVV10's orbitals, without self-consistency. A face's surface energy is the mean of its film's two sides, from the thickest film over 1.15 nm that kept its phase, and the lowest of its endings and cells, of which a larger bare one has to gain 0.025 J/m². A polar face counts only with ions that cancel most of its bound charge. A film's energy is its crystal's plus twice its lowest face's, and a particle's is its crystal's plus that of its Wulff shape over the listed faces alone. Phases are compared at equal numbers of cations, and a size is the thickness, or the diameter of a sphere, at the monoclinic (P2₁/c) phase's density. This leaves out edges, surface stress, vibrations, strain, substrates and grain boundaries, and is only rough under about 2 nm. Water's chemical potential is counted from a free molecule's energy at 0 K, and is more negative when it's hotter or drier. 438 of the 438 planned films had ended, and a face isn't listed if all its films left their phase or lost their gap, or if it's polar and none has such ions. A film that is held by symmetry leaves its phase when let go. A method that lacks any face gives no crossing. A film whose outer layers have turned into another phase isn't used. A film that may lie between the polar and antipolar phases isn't used.", "known_errors": ["r²SCAN+rVV10's bare surface energies, as means over Wulff shapes, against 17 measured on oxides, nearly all by calorimetry on powders: 28% off on average (our mark is 25%), and 7 are too large in size; the changes between them are 79% off (mark 50%), and 37 of 49 go the right way. This missed our marks. The measurements disagree too: monoclinic ZrO2 has 3.45 J/m² by its heat of solution (Radha et al., 2009), and 1.93 by that of adsorbing water (Drazin and Castro, 2015).", "r²SCAN+rVV10's shifts of the outer atoms, against 18 from diffraction on TiO2, Al2O3, MgO and ZnO: 64% off on average (our mark is 40%), and 12 are too large in size; 16 of 18 have the right sign. This missed our marks.", "r²SCAN+rVV10's adsorption energies of water, with no vibrations, against 10 heats measured on oxides' powders: 39% off on average (our mark is 25%), and 10 are too large in size; the changes between them are 59% off (mark 50%), and 26 of 33 go the right way. This missed our marks.", "r²SCAN+rVV10's adsorption energies of water and ammonia, with no vibrations, against 6 from thermal desorption off single faces of TiO2 and MgO: 24% off on average (our mark is 25%), and 5 are too large in size; the changes between them are 40% off (mark 50%), and 6 of 6 go the right way. This met our marks.", "r²SCAN+rVV10's surface energies with water, against 7 measured on powders: 62% off on average (our mark is 25%), and 0 are too large in size; the changes between them are 92% off (mark 50%), and 13 of 17 go the right way. This missed our marks.", "r²SCAN+rVV10's crossing sizes for bare spheres, from each phase's mean surface energy and with no allowance for its own shape or density, against the 3 under which HfO2 and ZrO2 are found tetragonal and TiO2 as anatase: HfO2 0.5 nm against 3.7 nm; ZrO2 has the same phase lower at every size, against 24 nm; TiO2 has the same phase lower at every size, against 13 nm (our mark is twofold). This missed our marks.", "A search with twice the effort, from another seed, found a lower form, by over 0.02 J/m², in 0 of 40 bare films that keep their phase. The largest gain was 0.00 J/m², or 0% of their mean surface energy.", "The records give the forms so found, but a film with no such start may have missed as much.", "In PBEsol, Quantum ESPRESSO's energies for each area differ from VASP's by 1.1% on average, in 82 of our bare films.", "On average over the 348 of our bare HfO2 films that had both, one-shot HSE06 differs from self-consistent HSE06 by 0.3% in the energy for each area, +0.05 eV (+0.6%) in the ionisation energy and +0.13 eV (+2.5%) in the gap.", "Another code, our DFT code, with its own PAW files, puts the polar, antipolar and tetragonal crystals' r²SCAN+rVV10 energies over the monoclinic's within 2.1 meV per cation of VASP's, and within 3.5%.", "A search with twice the effort, from another seed, found a lower form, by over 0.02 J/m², in 3 of 34 films with an ending or moved ions that keep their phase. The largest gain was 0.09 J/m², or 8% of their mean surface energy.", "The records give the forms so found, but a film with no such start may have missed as much."], "crystals": {"monoclinic (P2₁/c)": {"energy_over_monoclinic (P2₁/c)_meV_per_cation": {"r²SCAN+rVV10": 0.0, "r²SCAN": 0.0, "PBEsol": 0.0, "LDA": 0.0, "one-shot HSE06": 0.0}, "r²SCAN+rVV10_volume_per_cation_A3": 34.14}, "polar orthorhombic (Pca2₁)": {"energy_over_monoclinic (P2₁/c)_meV_per_cation": {"r²SCAN+rVV10": 44.8, "r²SCAN": 61.7, "PBEsol": 60.0, "LDA": 48.6, "one-shot HSE06": 71.9}, "r²SCAN+rVV10_volume_per_cation_A3": 33.0}, "tetragonal (P4₂/nmc)": {"energy_over_monoclinic (P2₁/c)_meV_per_cation": {"r²SCAN+rVV10": 127.8, "r²SCAN": 147.5, "PBEsol": 134.8, "LDA": 114.6, "one-shot HSE06": 155.5}, "r²SCAN+rVV10_volume_per_cation_A3": 32.78}, "antipolar orthorhombic (Pbca)": {"energy_over_monoclinic (P2₁/c)_meV_per_cation": {"r²SCAN+rVV10": 24.0, "r²SCAN": 44.1, "PBEsol": 42.3, "LDA": 28.9, "one-shot HSE06": 56.9}, "r²SCAN+rVV10_volume_per_cation_A3": 32.79}, "non-polar orthorhombic (Pbcn)": {"energy_over_monoclinic (P2₁/c)_meV_per_cation": {"r²SCAN+rVV10": 120.4, "r²SCAN": 92.7, "PBEsol": 133.1, "LDA": 184.9, "one-shot HSE06": 65.4}, "r²SCAN+rVV10_volume_per_cation_A3": 36.39}, "cubic (Fm-3m)": {"energy_over_monoclinic (P2₁/c)_meV_per_cation": {"r²SCAN+rVV10": 203.1, "r²SCAN": 233.2, "PBEsol": 203.4, "LDA": 166.0, "one-shot HSE06": 238.1}, "r²SCAN+rVV10_volume_per_cation_A3": 32.0}, "cubic P-43m (the rhombohedral R3m phase before any strain)": {"energy_over_monoclinic (P2₁/c)_meV_per_cation": {"r²SCAN+rVV10": 152.1, "r²SCAN": 176.4, "PBEsol": 155.8, "LDA": 127.7, "one-shot HSE06": 184.8}, "r²SCAN+rVV10_volume_per_cation_A3": 32.45}, "polar orthorhombic (Pmn2₁)": {"energy_over_monoclinic (P2₁/c)_meV_per_cation": {"r²SCAN+rVV10": 109.9, "r²SCAN": 125.0, "PBEsol": 115.1, "LDA": 101.0, "one-shot HSE06": 136.2}, "r²SCAN+rVV10_volume_per_cation_A3": 33.09}}, "bare": {"r²SCAN+rVV10_faces": {"monoclinic (P2₁/c)": {"(-111)": {"J_per_m2": 1.5, "layers": 10, "percent_of_the_particle's_area": 45}, "(111)": {"J_per_m2": 1.73, "layers": 10, "percent_of_the_particle's_area": 33}, "(001)": {"J_per_m2": 1.95, "layers": 6, "percent_of_the_particle's_area": 6, "cell": "1×2"}, "(100)": {"J_per_m2": 2.2, "layers": 12, "percent_of_the_particle's_area": 3}, "(010)": {"J_per_m2": 1.82, "layers": 12, "percent_of_the_particle's_area": 7}, "(-101)": {"J_per_m2": 1.82, "layers": 8, "percent_of_the_particle's_area": 2, "cell": "2×1", "grooved_or_stepped": true}, "(011)": {"J_per_m2": 1.98, "layers": 16, "percent_of_the_particle's_area": 1}, "(110)": {"J_per_m2": 1.9, "layers": 16, "percent_of_the_particle's_area": 3}, "(101)": {"J_per_m2": 2.13, "layers": 12, "percent_of_the_particle's_area": 0}}, "polar orthorhombic (Pca2₁)": {"(111)": {"J_per_m2": 1.68, "layers": 5, "percent_of_the_particle's_area": 84, "cell": "1×2", "with": "O²⁻ added on the polarisation's positive face and O²⁻ taken off on its negative one"}, "(100)": {"J_per_m2": 1.99, "layers": 12, "percent_of_the_particle's_area": 7}, "(010)": {"J_per_m2": 2.19, "layers": 6, "percent_of_the_particle's_area": 4, "cell": "2×1"}, "(001)": {"J_per_m2": 2.35, "layers": 12, "percent_of_the_particle's_area": 2, "cell": "1×2", "with": "O²⁻ added on the polarisation's positive face and O²⁻ taken off on its negative one"}, "(110)": {"J_per_m2": 2.04, "layers": 8, "percent_of_the_particle's_area": 1, "cell": "2×1", "grooved_or_stepped": true}, "(011)": {"J_per_m2": 1.99, "layers": 12, "percent_of_the_particle's_area": 2, "cell": "1×2", "with": "O²⁻ added on the polarisation's positive face and O²⁻ taken off on its negative one"}, "(101)": {"J_per_m2": 2.17, "layers": 12, "percent_of_the_particle's_area": 0, "cell": "1×2", "with": "O²⁻ added on the polarisation's positive face and O²⁻ taken off on its negative one"}}, "tetragonal (P4₂/nmc)": {"(101)": {"J_per_m2": 1.56, "layers": 10, "percent_of_the_particle's_area": 66}, "(001)": {"J_per_m2": 1.78, "layers": 12, "percent_of_the_particle's_area": 8}, "(110)": {"J_per_m2": 2.07, "layers": 12, "percent_of_the_particle's_area": 5}, "(100)": {"J_per_m2": 1.73, "layers": 16, "percent_of_the_particle's_area": 10}, "(112)": {"layers": 8, "percent_of_the_particle's_area": 11, "cell": "2×1", "grooved_or_stepped": true}}, "antipolar orthorhombic (Pbca)": {"(211)": {"J_per_m2": 1.64, "layers": 5, "percent_of_the_particle's_area": 90}, "(100)": {"J_per_m2": 2.24, "layers": 6, "percent_of_the_particle's_area": 2, "cell": "2×1"}, "(001)": {"J_per_m2": 2.21, "layers": 8, "percent_of_the_particle's_area": 3, "grooved_or_stepped": true}, "(010)": {"J_per_m2": 2.23, "layers": 8, "percent_of_the_particle's_area": 3}, "(011)": {"J_per_m2": 2.0, "layers": 12, "percent_of_the_particle's_area": 1, "grooved_or_stepped": true}, "(201)": {"J_per_m2": 1.99, "layers": 12, "percent_of_the_particle's_area": 0}, "(210)": {"J_per_m2": 2.06, "layers": 12, "percent_of_the_particle's_area": 0}}, "non-polar orthorhombic (Pbcn)": {"(110)": {"J_per_m2": 1.82, "layers": 6, "percent_of_the_particle's_area": 14}, "(111)": {"J_per_m2": 1.71, "layers": 8, "percent_of_the_particle's_area": 60}, "(100)": {"J_per_m2": 2.35, "layers": 8, "percent_of_the_particle's_area": 0}, "(001)": {"J_per_m2": 2.02, "layers": 8, "percent_of_the_particle's_area": 7}, "(010)": {"J_per_m2": 1.74, "layers": 8, "percent_of_the_particle's_area": 12}, "(011)": {"J_per_m2": 2.07, "layers": 12, "percent_of_the_particle's_area": 3}, "(101)": {"J_per_m2": 1.94, "layers": 12, "percent_of_the_particle's_area": 4}}, "cubic (Fm-3m)": {"(111)": {"J_per_m2": 1.34, "layers": 8, "percent_of_the_particle's_area": 100, "held_by_symmetry": true}, "(100)": {"J_per_m2": 2.98, "layers": 8, "percent_of_the_particle's_area": 0, "held_by_symmetry": true}, "(110)": {"J_per_m2": 1.9, "layers": 12, "percent_of_the_particle's_area": 0, "held_by_symmetry": true}}, "cubic P-43m (the rhombohedral R3m phase before any strain)": {"(111)": {"J_per_m2": 1.48, "layers": 8, "percent_of_the_particle's_area": 100, "held_by_symmetry": true}}, "polar orthorhombic (Pmn2₁)": {"(110)": {"J_per_m2": 1.66, "layers": 8}, "(010)": {"J_per_m2": 1.28, "layers": 8}, "(100)": {"J_per_m2": 2.21, "layers": 12}}}, "against_the_monoclinic (P2₁/c)_phase": {"polar orthorhombic (Pca2₁)": {"films": {"r²SCAN+rVV10": "lower at no size", "r²SCAN": "lower at no size", "PBEsol": "lower at no size", "LDA": "lower at no size", "one-shot HSE06": "lower at no size"}, "particles": {"r²SCAN+rVV10": "lower at no size", "r²SCAN": "lower at no size", "PBEsol": "lower at no size", "LDA": "lower at no size", "one-shot HSE06": "lower at no size"}}, "tetragonal (P4₂/nmc)": {"films": {"r²SCAN+rVV10": "lower at no size", "r²SCAN": "lower at no size", "PBEsol": "lower at no size", "LDA": "lower at no size", "one-shot HSE06": "lower at no size"}, "particles": {"r²SCAN+rVV10": "lower under 1.1 nm", "r²SCAN": "lower under 1.1 nm", "PBEsol": "lower under 0.98 nm", "LDA": "lower under 0.88 nm", "one-shot HSE06": "lower under 1.2 nm"}}, "antipolar orthorhombic (Pbca)": {"films": {"r²SCAN+rVV10": "lower at no size", "r²SCAN": "lower at no size", "PBEsol": "lower at no size", "LDA": "lower at no size", "one-shot HSE06": "lower at no size"}, "particles": {"r²SCAN+rVV10": "lower at no size", "r²SCAN": "lower at no size", "PBEsol": "lower at no size", "LDA": "lower at no size", "one-shot HSE06": "lower at no size"}}, "non-polar orthorhombic (Pbcn)": {"films": {"r²SCAN+rVV10": "lower at no size", "r²SCAN": "lower at no size", "PBEsol": "lower at no size", "LDA": "lower at no size", "one-shot HSE06": "lower at no size"}, "particles": {"r²SCAN+rVV10": "lower at no size", "r²SCAN": "lower at no size", "PBEsol": "lower at no size", "LDA": "lower at no size", "one-shot HSE06": "lower at no size"}}, "cubic (Fm-3m)": {"films": {"r²SCAN+rVV10": "lower at no size over 0.5 nm", "r²SCAN": "lower at no size over 0.5 nm", "PBEsol": "lower at no size over 0.5 nm", "LDA": "lower at no size over 0.5 nm", "one-shot HSE06": "lower at no size over 0.5 nm"}, "particles": {"r²SCAN+rVV10": "lower under 2.1 nm", "r²SCAN": "lower under 1.9 nm", "PBEsol": "lower under 1.9 nm", "LDA": "lower under 2 nm", "one-shot HSE06": "lower under 1.7 nm"}, "note": "This rests on its (111), (100) and (110) films, which keep their phase only while their symmetry is held, and leave it when let go."}, "cubic P-43m (the rhombohedral R3m phase before any strain)": {"films": {"r²SCAN+rVV10": "lower at no size over 0.5 nm", "r²SCAN": "lower at no size over 0.5 nm", "PBEsol": "lower at no size over 0.5 nm", "LDA": "lower at no size", "one-shot HSE06": "lower at no size over 0.5 nm"}, "particles": {"r²SCAN+rVV10": "lower under 1.3 nm", "r²SCAN": "lower under 1.2 nm", "PBEsol": "lower under 1.1 nm", "LDA": "lower under 1.1 nm", "one-shot HSE06": "lower under 0.94 nm"}, "note": "This rests on its (111) films, which keep their phase only while their symmetry is held, and leave it when let go."}, "polar orthorhombic (Pmn2₁)": {"films": {"r²SCAN+rVV10": "lower under 0.88 nm", "r²SCAN": "lower under 0.92 nm", "PBEsol": "lower under 0.85 nm", "LDA": "lower under 0.67 nm", "one-shot HSE06": "lower under 1 nm"}}}}, "with water at a chemical potential of −1.5 eV": {"r²SCAN+rVV10_faces": {"monoclinic (P2₁/c)": {"(-111)": {"J_per_m2": 1.42, "layers": 5, "H2O_per_nm2": 2.3, "percent_of_the_particle's_area": 29}, "(111)": {"J_per_m2": 1.51, "layers": 5, "H2O_per_nm2": 4.1, "percent_of_the_particle's_area": 20}, "(001)": {"J_per_m2": 1.54, "layers": 6, "H2O_per_nm2": 3.8, "percent_of_the_particle's_area": 10}, "(100)": {"J_per_m2": 1.65, "layers": 6, "H2O_per_nm2": 7.4, "percent_of_the_particle's_area": 7}, "(010)": {"J_per_m2": 1.65, "layers": 6, "H2O_per_nm2": 7.6, "percent_of_the_particle's_area": 7}, "(-101)": {"J_per_m2": 1.63, "layers": 8, "H2O_per_nm2": 5.8, "percent_of_the_particle's_area": 3}, "(011)": {"J_per_m2": 1.57, "layers": 8, "H2O_per_nm2": 5.4, "percent_of_the_particle's_area": 11}, "(110)": {"J_per_m2": 1.58, "layers": 8, "H2O_per_nm2": 5.3, "percent_of_the_particle's_area": 10}, "(101)": {"J_per_m2": 1.65, "layers": 8, "H2O_per_nm2": 4.9, "percent_of_the_particle's_area": 3}}, "polar orthorhombic (Pca2₁)": {"(111)": {"J_per_m2": 1.55, "layers": 6, "H2O_per_nm2": 1.1, "percent_of_the_particle's_area": 42, "cell": "1×2", "with": "OH⁻ added on the polarisation's positive face and H⁺ added on its negative one"}, "(100)": {"J_per_m2": 1.55, "layers": 6, "H2O_per_nm2": 4.0, "percent_of_the_particle's_area": 11}, "(010)": {"J_per_m2": 1.69, "layers": 8, "H2O_per_nm2": 7.6, "percent_of_the_particle's_area": 7}, "(001)": {"J_per_m2": 1.66, "layers": 12, "H2O_per_nm2": 7.6, "percent_of_the_particle's_area": 9, "with": "H⁺ taken off on the polarisation's positive face and H⁺ added on its negative one"}, "(110)": {"J_per_m2": 1.53, "layers": 8, "H2O_per_nm2": 5.5, "percent_of_the_particle's_area": 17}, "(011)": {"J_per_m2": 1.72, "layers": 8, "H2O_per_nm2": 5.4, "percent_of_the_particle's_area": 6, "with": "H⁺ taken off on the polarisation's positive face and H⁺ added on its negative one"}, "(101)": {"J_per_m2": 1.69, "layers": 8, "H2O_per_nm2": 5.5, "percent_of_the_particle's_area": 8, "with": "H⁺ taken off on the polarisation's positive face and H⁺ added on its negative one"}}, "tetragonal (P4₂/nmc)": {"(101)": {"J_per_m2": 1.42, "layers": 5, "H2O_per_nm2": 2.2, "percent_of_the_particle's_area": 51}, "(001)": {"J_per_m2": 1.78, "layers": 12, "H2O_per_nm2": 0.0, "percent_of_the_particle's_area": 4}, "(110)": {"J_per_m2": 1.6, "layers": 8, "H2O_per_nm2": 7.7, "percent_of_the_particle's_area": 14}, "(100)": {"J_per_m2": 1.59, "layers": 8, "H2O_per_nm2": 5.4, "percent_of_the_particle's_area": 6}, "(112)": {"J_per_m2": 1.53, "layers": 8, "H2O_per_nm2": 5.5, "percent_of_the_particle's_area": 25}}, "antipolar orthorhombic (Pbca)": {"(211)": {"J_per_m2": 1.58, "layers": 5, "H2O_per_nm2": 4.5, "percent_of_the_particle's_area": 42}, "(100)": {"J_per_m2": 1.74, "layers": 6, "H2O_per_nm2": 7.6, "percent_of_the_particle's_area": 7}, "(001)": {"J_per_m2": 1.58, "layers": 6, "H2O_per_nm2": 3.8, "percent_of_the_particle's_area": 12}, "(010)": {"J_per_m2": 1.55, "layers": 6, "H2O_per_nm2": 4.0, "percent_of_the_particle's_area": 13}, "(011)": {"J_per_m2": 1.71, "layers": 8, "H2O_per_nm2": 4.1, "percent_of_the_particle's_area": 7}, "(201)": {"J_per_m2": 1.7, "layers": 8, "H2O_per_nm2": 4.1, "percent_of_the_particle's_area": 9}, "(210)": {"J_per_m2": 1.68, "layers": 8, "H2O_per_nm2": 4.1, "percent_of_the_particle's_area": 10}}, "non-polar orthorhombic (Pbcn)": {"(110)": {"J_per_m2": 1.3, "layers": 4, "H2O_per_nm2": 5.1, "percent_of_the_particle's_area": 27}, "(111)": {"J_per_m2": 1.36, "layers": 5, "H2O_per_nm2": 4.2, "percent_of_the_particle's_area": 54}, "(100)": {"J_per_m2": 1.59, "layers": 6, "H2O_per_nm2": 6.7, "percent_of_the_particle's_area": 2}, "(001)": {"J_per_m2": 1.51, "layers": 6, "H2O_per_nm2": 7.2, "percent_of_the_particle's_area": 9}, "(010)": {"J_per_m2": 1.65, "layers": 6, "H2O_per_nm2": 3.9, "percent_of_the_particle's_area": 5}, "(011)": {"J_per_m2": 1.67, "layers": 8, "H2O_per_nm2": 5.3, "percent_of_the_particle's_area": 2}, "(101)": {"J_per_m2": 1.62, "layers": 8, "H2O_per_nm2": 4.9, "percent_of_the_particle's_area": 0}}, "polar orthorhombic (Pmn2₁)": {"(110)": {"J_per_m2": 1.57, "layers": 5, "H2O_per_nm2": 4.3}, "(010)": {"J_per_m2": 1.28, "layers": 8, "H2O_per_nm2": 0.0}, "(100)": {"J_per_m2": 1.67, "layers": 8, "H2O_per_nm2": 5.1}}}, "against_the_monoclinic (P2₁/c)_phase": {"polar orthorhombic (Pca2₁)": {"films": {"r²SCAN+rVV10": "lower at no size", "r²SCAN": "lower at no size", "PBEsol": "lower at no size", "LDA": "lower at no size", "one-shot HSE06": "lower at no size"}, "particles": {"r²SCAN+rVV10": "lower at no size", "r²SCAN": "lower at no size over 0.5 nm", "PBEsol": "lower at no size", "LDA": "lower at no size", "one-shot HSE06": "lower at no size"}}, "tetragonal (P4₂/nmc)": {"films": {"r²SCAN+rVV10": "lower at no size over 0.5 nm", "r²SCAN": "lower at no size over 0.5 nm", "PBEsol": "lower at no size over 0.5 nm", "LDA": "lower at no size over 0.5 nm", "one-shot HSE06": "lower at no size"}, "particles": {"r²SCAN+rVV10": "lower under 0.7 nm", "r²SCAN": "lower under 0.97 nm", "PBEsol": "lower under 0.89 nm", "LDA": "lower at no size over 0.5 nm", "one-shot HSE06": "lower under 0.98 nm"}}, "antipolar orthorhombic (Pbca)": {"films": {"r²SCAN+rVV10": "lower at no size", "r²SCAN": "lower at no size", "PBEsol": "lower at no size", "LDA": "lower at no size", "one-shot HSE06": "lower at no size"}, "particles": {"r²SCAN+rVV10": "lower at no size", "r²SCAN": "lower at no size", "PBEsol": "lower at no size", "LDA": "lower at no size", "one-shot HSE06": "lower at no size"}}, "non-polar orthorhombic (Pbcn)": {"films": {"r²SCAN+rVV10": "lower at no size over 0.5 nm", "r²SCAN": "lower at no size over 0.5 nm", "PBEsol": "lower at no size over 0.5 nm", "LDA": "lower at no size over 0.5 nm", "one-shot HSE06": "lower at no size"}, "particles": {"r²SCAN+rVV10": "lower at no size over 0.5 nm", "r²SCAN": "lower at no size over 0.5 nm", "PBEsol": "lower at no size over 0.5 nm", "LDA": "lower under 0.68 nm", "one-shot HSE06": "lower at no size"}}, "polar orthorhombic (Pmn2₁)": {"films": {"r²SCAN+rVV10": "lower under 0.58 nm", "r²SCAN": "lower under 0.9 nm", "PBEsol": "lower under 0.85 nm", "LDA": "lower at no size", "one-shot HSE06": "lower under 1 nm"}}}}, "with water at a chemical potential of −1.0 eV": {"r²SCAN+rVV10_faces": {"monoclinic (P2₁/c)": {"(-111)": {"J_per_m2": 1.03, "layers": 5, "H2O_per_nm2": 6.9, "percent_of_the_particle's_area": 19}, "(111)": {"J_per_m2": 1.12, "layers": 5, "H2O_per_nm2": 6.2, "percent_of_the_particle's_area": 12}, "(001)": {"J_per_m2": 1.18, "layers": 8, "H2O_per_nm2": 7.6, "percent_of_the_particle's_area": 8}, "(100)": {"J_per_m2": 1.06, "layers": 6, "H2O_per_nm2": 7.4, "percent_of_the_particle's_area": 9}, "(010)": {"J_per_m2": 1.04, "layers": 6, "H2O_per_nm2": 7.6, "percent_of_the_particle's_area": 9}, "(-101)": {"J_per_m2": 1.11, "layers": 8, "H2O_per_nm2": 8.6, "percent_of_the_particle's_area": 6}, "(011)": {"J_per_m2": 1.11, "layers": 8, "H2O_per_nm2": 8.0, "percent_of_the_particle's_area": 14}, "(110)": {"J_per_m2": 0.99, "layers": 8, "H2O_per_nm2": 7.9, "percent_of_the_particle's_area": 22}, "(101)": {"J_per_m2": 1.25, "layers": 8, "H2O_per_nm2": 7.3, "percent_of_the_particle's_area": 1}}, "polar orthorhombic (Pca2₁)": {"(111)": {"J_per_m2": 1.13, "layers": 10, "H2O_per_nm2": 8.9, "percent_of_the_particle's_area": 26, "with": "H⁺ taken off on the polarisation's positive face and H⁺ added on its negative one"}, "(100)": {"J_per_m2": 1.22, "layers": 8, "H2O_per_nm2": 7.9, "percent_of_the_particle's_area": 5}, "(010)": {"J_per_m2": 1.08, "layers": 8, "H2O_per_nm2": 7.6, "percent_of_the_particle's_area": 9}, "(001)": {"J_per_m2": 1.05, "layers": 12, "H2O_per_nm2": 7.6, "percent_of_the_particle's_area": 16, "with": "H⁺ taken off on the polarisation's positive face and H⁺ added on its negative one"}, "(110)": {"J_per_m2": 1.0, "layers": 8, "H2O_per_nm2": 8.2, "percent_of_the_particle's_area": 31}, "(011)": {"J_per_m2": 1.2, "layers": 12, "H2O_per_nm2": 8.1, "percent_of_the_particle's_area": 7, "with": "H⁺ taken off on the polarisation's positive face and H⁺ added on its negative one"}, "(101)": {"J_per_m2": 1.24, "layers": 12, "H2O_per_nm2": 8.2, "percent_of_the_particle's_area": 7, "with": "H⁺ taken off on the polarisation's positive face and H⁺ added on its negative one"}}, "tetragonal (P4₂/nmc)": {"(101)": {"J_per_m2": 1.11, "layers": 5, "H2O_per_nm2": 6.7, "percent_of_the_particle's_area": 24}, "(001)": {"J_per_m2": 1.46, "layers": 8, "H2O_per_nm2": 7.9, "percent_of_the_particle's_area": 0}, "(110)": {"J_per_m2": 0.98, "layers": 8, "H2O_per_nm2": 7.7, "percent_of_the_particle's_area": 29}, "(100)": {"J_per_m2": 1.14, "layers": 8, "H2O_per_nm2": 8.2, "percent_of_the_particle's_area": 7}, "(112)": {"J_per_m2": 1.09, "layers": 8, "H2O_per_nm2": 5.5, "percent_of_the_particle's_area": 40}}, "antipolar orthorhombic (Pbca)": {"(211)": {"J_per_m2": 1.18, "layers": 5, "H2O_per_nm2": 8.9, "percent_of_the_particle's_area": 24}, "(100)": {"J_per_m2": 1.13, "layers": 6, "H2O_per_nm2": 7.6, "percent_of_the_particle's_area": 8}, "(001)": {"J_per_m2": 1.15, "layers": 6, "H2O_per_nm2": 9.6, "percent_of_the_particle's_area": 13}, "(010)": {"J_per_m2": 1.24, "layers": 6, "H2O_per_nm2": 4.0, "percent_of_the_particle's_area": 5}, "(011)": {"J_per_m2": 1.23, "layers": 8, "H2O_per_nm2": 8.3, "percent_of_the_particle's_area": 11, "grooved_or_stepped": true}, "(201)": {"J_per_m2": 1.25, "layers": 8, "H2O_per_nm2": 8.1, "percent_of_the_particle's_area": 8}, "(210)": {"J_per_m2": 1.03, "layers": 8, "H2O_per_nm2": 8.2, "percent_of_the_particle's_area": 30}}, "non-polar orthorhombic (Pbcn)": {"(110)": {"J_per_m2": 0.89, "layers": 4, "H2O_per_nm2": 5.1, "percent_of_the_particle's_area": 36}, "(111)": {"J_per_m2": 1.03, "layers": 5, "H2O_per_nm2": 8.3, "percent_of_the_particle's_area": 24}, "(100)": {"J_per_m2": 1.05, "layers": 6, "H2O_per_nm2": 6.7, "percent_of_the_particle's_area": 4}, "(001)": {"J_per_m2": 0.93, "layers": 6, "H2O_per_nm2": 7.2, "percent_of_the_particle's_area": 16}, "(010)": {"J_per_m2": 1.16, "layers": 6, "H2O_per_nm2": 7.8, "percent_of_the_particle's_area": 4}, "(011)": {"J_per_m2": 1.1, "layers": 8, "H2O_per_nm2": 7.9, "percent_of_the_particle's_area": 10}, "(101)": {"J_per_m2": 1.11, "layers": 8, "H2O_per_nm2": 7.4, "percent_of_the_particle's_area": 5}}, "polar orthorhombic (Pmn2₁)": {"(110)": {"J_per_m2": 1.02, "layers": 5, "H2O_per_nm2": 8.6}, "(010)": {"J_per_m2": 1.17, "layers": 6, "H2O_per_nm2": 3.9}, "(100)": {"J_per_m2": 1.19, "layers": 8, "H2O_per_nm2": 7.7}}}, "against_the_monoclinic (P2₁/c)_phase": {"polar orthorhombic (Pca2₁)": {"films": {"r²SCAN+rVV10": "lower at no size", "r²SCAN": "lower at no size over 0.5 nm", "PBEsol": "lower at no size over 0.5 nm", "LDA": "lower at no size", "one-shot HSE06": "lower at no size over 0.5 nm"}, "particles": {"r²SCAN+rVV10": "lower at no size", "r²SCAN": "lower at no size", "PBEsol": "lower at no size over 0.5 nm", "LDA": "lower at no size", "one-shot HSE06": "lower at no size"}}, "tetragonal (P4₂/nmc)": {"films": {"r²SCAN+rVV10": "lower at no size over 0.5 nm", "r²SCAN": "lower at no size over 0.5 nm", "PBEsol": "lower at no size", "LDA": "lower at no size", "one-shot HSE06": "lower at no size over 0.5 nm"}, "particles": {"r²SCAN+rVV10": "lower at no size over 0.5 nm", "r²SCAN": "lower under 0.57 nm", "PBEsol": "lower at no size over 0.5 nm", "LDA": "lower at no size", "one-shot HSE06": "lower under 0.7 nm"}}, "antipolar orthorhombic (Pbca)": {"films": {"r²SCAN+rVV10": "lower at no size", "r²SCAN": "lower at no size", "PBEsol": "lower at no size", "LDA": "lower at no size", "one-shot HSE06": "lower at no size"}, "particles": {"r²SCAN+rVV10": "lower at no size", "r²SCAN": "lower at no size", "PBEsol": "lower at no size", "LDA": "lower at no size", "one-shot HSE06": "lower at no size"}}, "non-polar orthorhombic (Pbcn)": {"films": {"r²SCAN+rVV10": "lower at no size over 0.5 nm", "r²SCAN": "lower under 0.68 nm", "PBEsol": "lower at no size over 0.5 nm", "LDA": "lower at no size over 0.5 nm", "one-shot HSE06": "lower under 1 nm"}, "particles": {"r²SCAN+rVV10": "lower at no size over 0.5 nm", "r²SCAN": "lower under 0.58 nm", "PBEsol": "lower under 0.76 nm", "LDA": "lower at no size", "one-shot HSE06": "lower under 0.95 nm"}}, "polar orthorhombic (Pmn2₁)": {"films": {"r²SCAN+rVV10": "lower at no size", "r²SCAN": "lower at no size", "PBEsol": "lower at no size", "LDA": "lower at no size", "one-shot HSE06": "lower under 0.51 nm"}}}}}